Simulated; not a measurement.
{"formula": "BaTiO3", "space_group": "R3m", "property": "a dopant's or impurity's charge states, levels and formation energy", "of": {"defect": "Ge on Ba's site"}, "series": ["Guests on Ba's site in BaTiO3 (R3m)", "Ge on Ba's site in different crystals"], "results": {"r²SCAN": {"method": {"name": "r²SCAN supercell at one k-point, searched from several starting structures in PBEsol, corrected for its size, and set against HSE06's band edges, with the energies of the states that are stable or nearly so from a larger supercell of 130 atoms", "program": "VASP 6.6.1 for the supercells and the alignment of the band edges, and our DFT code for the host's permittivities, gap in HSE06 and competing phases, with our own scripts for the search, the relaxations and the size correction", "known_error": "As it's run here, against 16 measured levels of s and p elements on a site (12 in Si or Ge), this method was 0.09 eV off on average, or 7% of the gap (34% at worst), where guessing mid-gap is 31% off. That passed our mark. It gave no value for 2 more. The tests of the method as it's run here weren't blind: the calculation, and our rules for which values count, were refined after results on those cases had been seen, though nothing was fitted to them. Formation energies were checked only for 8 interstitial 3d metals in Si, and were 0.43 eV (16%) from measured ones on average, and mostly too low.", "formation_energies": "They are VASP's, all raised by 0.14 eV, which is our DFT code's difference from it on single points at a charge of 0, each with its own elements. That is because VASP's PAW files here are lighter. At a charge of +2 the shifted energy still lies about 0.17 eV above our DFT code's."}, "values": {"host_band_gap_in_HSE06_eV": 3.96, "stable_charges": [2, 0], "further_charges_may_be_stable": true, "transition_levels": [{"charges": "+2/0", "above_valence_band_eV": 1.72, "below_conduction_band_eV": 2.24}], "formation_energy_with_fermi_level_at_valence_band_top_eV": {"+2": -2.23, "+1": -0.35, "0": 1.21}, "formation_energy_with_fermi_level_in_mid_gap_eV": 1.21, "growth_for_these_energies": {"favours_the_defect": "most", "chemical_potentials_from_elements_at_0_K_eV": {"Ge": 0.0, "Ba": -4.09}, "in_equilibrium_with": ["elemental Ge", "solid BaGe₄O₉ from the Materials Project", "solid Ba₄Ti₁₃O₃₀ from the Materials Project"]}, "capture_of_a_carrier": {"charge_before": 2, "captures": "electron", "zero_phonon_line_eV": 2.08, "relaxation_energy_eV": null, "mean_phonon_energy_meV": null, "huang_rhys_factor": null, "classical_barrier_to_nonradiative_capture_eV": null, "emission_peak_if_radiative_eV": null, "emission_width_at_300_K_eV": null}}, "bader_charges": {"method": "Bader's partition of r²SCAN's density in our DFT code, on VASP's structures and spins, in units of e. They are usually much smaller than formal charges.", "by_the_cell's_charge": {"+2": {"guest": 2.35, "atom_that_it_replaces": 1.58, "nearest_neighbours": [{"element": "O", "count": 5, "mean_charge": -1.29, "in_the_perfect_crystal": -1.29}]}, "0": {"guest": 1.33, "atom_that_it_replaces": 1.58, "nearest_neighbours": [{"element": "O", "count": 3, "mean_charge": -1.33, "in_the_perfect_crystal": -1.29}]}}}, "second_code": {"method": "Our DFT code repeated the stable states in r²SCAN as single points on VASP's structures and spins, with its own PAW files and its own energies of the elements. It then searched each for a lower electronic state, with the spin free and the atoms held. The structures, the band edges, any change in a larger supercell and any hydrogen-like estimate are taken from the first calculation, so those aren't checked.", "levels_above_valence_band": {"(+2/0)": {"VASP_eV": 1.72, "dft_eV": 1.8, "difference_as_percent_of_the_gap": 2.1}}, "formation_energy_from_the_elements_in_mid_gap": {"VASP_eV": 5.16, "dft_eV": 5.29, "difference_as_percent": 2.7}, "search_by_charge": {"+2": "It found no state more than 0.05 eV lower.", "0": "It found no state more than 0.05 eV lower."}}, "g0w0": {"method": "Our DFT code ran G₀W₀ from r²SCAN, without spin–orbit coupling, on the host's own cell, with a k-mesh of 4×4×4, and on the defect's closed shells, with the supercell's 60 sites and one k-point. A closed shell's quasiparticle gives the level with the atoms held, and our own code corrects that for the cell's size, taking its charge as a point. VASP's energy of the relaxation that follows is added where an electron leaves, and subtracted where one arrives. A level that takes several electrons at once is the mean of its steps. These levels weren't converged in the cell's size or checked against measurements, and a d or f level can depend strongly on the functional from which G₀W₀ starts.", "host's_gap_eV": 4.08, "levels": {"(+2/0)": {"r²SCAN's_level_as_percent_of_HSE06's_gap": 43, "G₀W₀'s_level_above_its_valence_band_eV": 1.73, "as_percent_of_its_gap": 42, "steps": [{"from_charge": 2, "to_charge": 1, "G₀W₀'s_level_with_the_atoms_held_eV": 3.82, "r²SCAN's_relaxation_energy_eV": 1.84, "change_in_a_larger_supercell_eV": 0.1, "doubt": "With the atoms held in the first supercell, the carrier may be mixed with its band, so this relaxation energy isn't settled, and the level is less sure."}, {"from_charge": 0, "to_charge": 1, "G₀W₀'s_level_with_the_atoms_held_eV": 0.49, "r²SCAN's_relaxation_energy_eV": 1.04, "change_in_a_larger_supercell_eV": -0.15}]}}}}, "HSE06": {"method": {"name": "HSE06 supercell at one k-point, with the atoms relaxed from where r²SCAN left them after a search in PBEsol, and corrected for its size, with r²SCAN's changes of energy in a larger supercell of 130 atoms", "program": "Our DFT code, after the semilocal runs in VASP 6.6.1, with our own scripts for the search, the relaxations and the size correction", "known_error": "As it's run here, against 18 measured levels of s and p elements on a site (13 in Si or Ge), this method was 0.08 eV off on average, or 9% of the gap (36% at worst), and mostly too high, where guessing mid-gap is 32% off. That passed our mark. The tests of the method as it's run here weren't blind: the calculation, and our rules for which values count, were refined after results on those cases had been seen, though nothing was fitted to them."}, "values": {"host_band_gap_eV": 4.16, "stable_charges": [2, 0], "further_charges_may_be_stable": true, "transition_levels": [{"charges": "+2/0", "above_valence_band_eV": 1.88, "below_conduction_band_eV": 2.28}]}}, "DD-RSH-CAM": {"method": {"name": "DD-RSH-CAM supercell at one k-point, with the atoms relaxed from where r²SCAN left them after a search in PBEsol, and corrected for its size, with r²SCAN's changes of energy in a larger supercell of 130 atoms", "program": "Our DFT code, after the semilocal runs in VASP 6.6.1, with our own scripts for the search, the relaxations and the size correction", "known_error": "As it's run here, against 16 measured levels of s and p elements on a site (13 in Si or Ge), this method was 0.10 eV off on average, or 10% of the gap (42% at worst), and mostly too high, where guessing mid-gap is 31% off. That passed our mark. It gave no value for 2 more. The tests of the method as it's run here weren't blind: the calculation, and our rules for which values count, were refined after results on those cases had been seen, though nothing was fitted to them."}, "values": {"host_band_gap_eV": 5.19, "stable_charges": [2, 0], "further_charges_may_be_stable": true, "transition_levels": [{"charges": "+2/0", "above_valence_band_eV": 2.5, "below_conduction_band_eV": 2.69}]}}}, "agreement": "The functionals r²SCAN, HSE06 and DD-RSH-CAM agree that this defect can turn positive (a donor level), and that it is stable at a charge of +2 and 0. A level counts here however deep it is, and needn't dope the crystal. Further charges may be stable in each. The one level that can be compared is (+2/0): r²SCAN, HSE06 and DD-RSH-CAM put it 43%, 45% and 48% of the way up their gaps, and differ by 5% of the gap. These results aren't independent: the hybrids start from r²SCAN's structures and spins, or from each other's, and try no other charge, and r²SCAN takes HSE06's band edges.", "formation_energy_from_the_elements_in_mid_gap": {"about": "The guest comes from its element at 0 K, and any atom that it replaces returns to its own, so no compound limits their chemical potentials. The Fermi level is in the middle of HSE06's gap, and each method has its own lowest charge there. The elements have r²SCAN's structures and magnetic orders in each method, but for weak moments and moves worth under 0.05 eV, and any change that r²SCAN found in a larger supercell is added in each. Unless it's noted otherwise, the r²SCAN and rev-vdW-DF2 values are VASP's, shifted by our DFT code's difference from it on single points in r²SCAN. The HSE06 value comes from the same code and supercells as its levels, with no dispersion forces. The rev-vdW-DF2 value comes from single points in VASP on r²SCAN's structures and spins, at each charge within 0.5 eV of the lowest in r²SCAN. HSE06's and rev-vdW-DF2's formation energies haven't been checked against measurements.", "r²SCAN": {"program": "VASP, shifted towards our DFT code", "charge": 0, "energy_eV": 5.29}, "HSE06": {"program": "our DFT code", "charge": 0, "energy_eV": 5.0, "by_charge_with_fermi_level_at_valence_band_top_eV": {"+2": 1.24, "0": 5.0}}, "rev-vdW-DF2": {"program": "VASP, shifted towards our DFT code", "charge": 0, "energy_eV": 4.94}, "agreement": {"on_the_sign": "they agree", "spread_eV": 0.35, "spread_as_percent_of_the_mean_size": 7}}, "explaining_quantities": {"about": "These are for the first supercell, and the charges that came out stable, except those whose energy is only an estimate. Each functional relaxes from the last one's structure, and stops once it's predicted to gain under 8 meV more (16 in r²SCAN, after its first step), so distances may be a few hundredths of an Å off its own minimum, or still the last one's. One k-point can split bonds that should be equal, by as much as 6% for a soft centre in a narrow gap, and so a splitting of that size doesn't show a real distortion. A guest's move off its site may be false too. Orbitals are Kohn–Sham ones at the supercell's one k-point, which misses the band edges, and count from that functional's own valence-band top with no correction for the cell's charge, so they aren't transition levels. The nearest atoms needn't all be bonded.", "host_band_edges_on_r²SCAN's_structure_with_the_mean_potentials_aligned": {"r²SCAN": {"valence_band_top_eV": 0.0, "conduction_band_bottom_eV": 2.83}, "HSE06": {"valence_band_top_eV": -0.73, "conduction_band_bottom_eV": 3.23}}, "host_static_permittivity_in_r²SCAN_principal_values": [23.8, 46.5, 46.5], "r²SCAN": {"moments_and_shares": "within VASP's atomic spheres", "nearest_atoms_of_the_replaced_atom_Å": {"O": [2.79, 2.79, 2.8, 2.84, 2.84, 2.84, 2.84, 2.84, 2.85, 2.91, 2.91, 2.91]}, "by_charge": {"+2": {"nearest_atoms_Å": {"O": [1.82, 1.92, 1.92, 1.93, 1.95, 3.29, 3.33], "Ti": [2.82, 2.82, 3.6], "Ba": [3.41, 3.41]}, "guest_off_its_site_Å": 1.14, "largest_move_of_a_host_atom_Å": 0.63, "the_cell's_moment_μB": 0, "highest_filled_orbital": {"eV": -0.17, "percent_on_the_guest": 0}, "lowest_empty_orbital": {"eV": 2.74, "percent_on_the_guest": 15}}, "0": {"nearest_atoms_Å": {"O": [2.01, 2.02, 2.02, 3.0, 3.01, 3.01, 3.01, 3.02, 3.03], "Ti": [2.85, 3.35, 3.35]}, "guest_off_its_site_Å": 0.81, "largest_move_of_a_host_atom_Å": 0.18, "the_cell's_moment_μB": 0, "highest_filled_orbital": {"eV": 0.52, "percent_on_the_guest": 39}, "lowest_empty_orbital": {"eV": 2.85, "percent_on_the_guest": 0}}}}, "HSE06": {"moments_and_shares": "Hirshfeld's and Voronoi's, in our DFT code", "nearest_atoms_of_the_replaced_atom_Å": {"O": [2.77, 2.77, 2.77, 2.84, 2.84, 2.84, 2.84, 2.84, 2.85, 2.93, 2.93, 2.94]}, "by_charge": {"+2": {"nearest_atoms_Å": {"O": [1.81, 1.89, 1.91, 1.92, 1.94, 3.32, 3.39], "Ti": [2.82, 2.84, 3.55], "Ba": [3.41, 3.43]}, "guest_off_its_site_Å": 1.14, "largest_move_of_a_host_atom_Å": 0.66, "the_cell's_moment_μB": 0, "highest_filled_orbital": {"eV": -0.19, "percent_on_the_guest": 0}, "lowest_empty_orbital": {"eV": 4.17, "percent_on_the_guest": 1}}, "0": {"nearest_atoms_Å": {"O": [2.0, 2.0, 2.01, 3.02, 3.03, 3.03, 3.03, 3.04, 3.05], "Ti": [2.87, 3.35, 3.35]}, "guest_off_its_site_Å": 0.79, "largest_move_of_a_host_atom_Å": 0.2, "the_cell's_moment_μB": 0, "highest_filled_orbital": {"eV": 0.88, "percent_on_the_guest": 44}, "lowest_empty_orbital": {"eV": 4.26, "percent_on_the_guest": 0}}}}, "DD-RSH-CAM": {"moments_and_shares": "Hirshfeld's and Voronoi's, in our DFT code", "nearest_atoms_of_the_replaced_atom_Å": {"O": [2.77, 2.77, 2.77, 2.84, 2.84, 2.84, 2.84, 2.84, 2.85, 2.94, 2.94, 2.94]}, "by_charge": {"+2": {"nearest_atoms_Å": {"O": [1.8, 1.87, 1.9, 1.91, 1.92, 3.33, 3.39], "Ti": [2.82, 2.85, 3.52], "Ba": [3.43, 3.45]}, "guest_off_its_site_Å": 1.12, "largest_move_of_a_host_atom_Å": 0.69, "the_cell's_moment_μB": 0, "highest_filled_orbital": {"eV": -0.2, "percent_on_the_guest": 0}, "lowest_empty_orbital": {"eV": 5.2, "percent_on_the_guest": 11}}, "0": {"nearest_atoms_Å": {"O": [1.98, 1.99, 1.99, 3.03, 3.04, 3.04, 3.04, 3.05, 3.06], "Ti": [2.87, 3.35, 3.35]}, "guest_off_its_site_Å": 0.8, "largest_move_of_a_host_atom_Å": 0.21, "the_cell's_moment_μB": 0, "highest_filled_orbital": {"eV": 1.25, "percent_on_the_guest": 48}, "lowest_empty_orbital": {"eV": 5.29, "percent_on_the_guest": 0}}}}}, "structure": {"host": {"relaxed_in": "r²SCAN", "relaxed_by": "our DFT code", "cell": {"a": 5.68, "c": 6.994}, "sites": [["Ba", "3a", 0, 0, 0], ["Ti", "3a", 0, 0, 0.4865], ["O", "9b", 0.1634, 0.8366, 0.3496]], "starting_structure": "a measured one from the Crystallography Open Database"}, "defect_in_r²SCAN": {"supercell_vectors_Å": [[-5.68, 6.558, -4.663], [2.84, 8.198, 4.663], [5.68, 6.558, -4.663]], "the_16_nearest_atoms_from_the_guest_by_charge_Å": {"+2": [["O", -0.92, 0.53, -1.48], ["O", 0.38, -1.66, -0.89], ["O", -1.68, -0.47, 0.82], ["O", 1.64, 0.53, -0.87], ["O", -0.43, 1.71, 0.82], ["Ti", -2.43, 1.39, -0.33], ["Ti", 0.51, -0.31, -2.76], ["O", -0.84, -2.98, 1.12], ["O", 2.17, 2.24, 1.15], ["Ba", 0.57, 3.03, -1.46], ["Ba", -2.32, -2.03, -1.44], ["Ti", 0.73, 2.89, 2.02], ["O", 3.46, -0.34, 1.03], ["O", 2.03, -2.83, 1.02], ["Ti", 0.49, -3.63, -0.08], ["Ti", 3.42, 1.31, -0.15]], "0": [["O", 0.0, -1.53, -1.31], ["O", -1.33, 0.77, -1.3], ["O", 1.34, 0.78, -1.3], ["Ti", 0.01, 0.0, -2.85], ["O", -1.46, -2.47, 0.9], ["O", -2.87, -0.03, 0.91], ["O", 1.46, -2.48, 0.9], ["O", -1.41, 2.51, 0.9], ["O", 2.88, -0.02, 0.9], ["O", 1.42, 2.52, 0.91], ["Ti", 2.88, 1.67, -0.37], ["Ti", -2.88, 1.67, -0.38], ["Ti", -0.01, -3.34, -0.35], ["Ba", 2.84, -1.63, -1.52], ["Ba", -2.84, -1.65, -1.52], ["Ba", 0.01, 3.3, -1.52]]}}}, "notes": {"on all the methods": ["Charges from +2 to 0 were calculated, in a supercell of 60 atoms whose images lie 9.8 Å apart. There, at one mean-value k-point, away from Γ, VASP relaxed 56 defect structures with PBEsol, and then, with r²SCAN, the best at each charge that the defect held. A relaxation stops, often at its first step in the second functional, once it is predicted to gain under 4 meV more in the first or 8 meV in the second (16 after its first step), and that gain is counted. One that runs out of steps may have up to 50 meV left. The size correction (after Kumagai and Oba) uses a static permittivity of 24 to 47 by axis. Of the structures in PBEsol, 36 began from random distortions, at charges of +2, +1 and 0. Where PBEsol left other forms near the best there, the lowest few were relaxed in r²SCAN too. Last, five in PBEsol began from the best structure of a nearby charge. That stage found no clearly lower state that is counted. Since the first supercell's size can decide between close structures, one more of them, at a charge of +2, was relaxed in r²SCAN in a larger one too. No clearly lower state came of that.", "No run was made at a negative charge, since the search stops where PBEsol shows no level of the defect's own for more electrons, so such a state isn't ruled out.", "Only the nearest neighbours are listed, so longer bonds may be left out.", "Every value leaves out spin–orbit coupling, which in r²SCAN hardly changes the host's gap.", "The host was relaxed with its symmetry kept. On a coarser k-mesh that both codes took, VASP's gap with the supercell's PAW files differs from our DFT code's in HSE06 by −0.079 eV (−2.0%), and in DD-RSH-CAM by −0.089 eV (−1.8%). The conduction-band bottom is set by our DFT code's gap, so depths below it from VASP's cells would change by as much against VASP's own.", "DD-RSH-CAM's share of exact exchange comes from the electronic permittivity in r²SCAN, and wasn't made self-consistent. Fitted to the screening in the random-phase approximation on r²SCAN's bands, its inverse range is 1.46 Å⁻¹.", "The search can still miss a lower structure. In 91 settled defects of a random sample, twelve further random starting structures at each charge that they held lowered the least energy at some Fermi level by over 0.1 eV in 11, in r²SCAN's first supercell. The median of those falls was 0.4 eV (17% of the gap), and the largest 1.9 eV. Counting unstable charges too, 27 of 424 states fell by over 0.1 eV. This record's values include no such further random structures.", "To scale any error here, 0.1 eV is 2.5% of this crystal's gap in HSE06. The tests and other runs of ours that the methods' notes cite mostly used earlier builds of the programs."], "on r²SCAN": ["Aligned by the mean electrostatic potential, HSE06's valence-band top lies 0.73 eV below r²SCAN's, and its conduction-band bottom 0.41 eV above r²SCAN's, whose gap is 2.83 eV with the supercell's settings. Unless it is said below, a deep level stays put while those edges move, so its depth changes by that edge's shift.", "With r²SCAN, VASP also relaxed the states that are stable or nearly so in a larger supercell, of 130 atoms whose images lie 12.7 Å apart, and corrected them likewise. That changed their energies by +0.02 eV at +2, +0.13 eV at +1 and −0.02 eV at 0. The results include those changes, while the structures and the relaxation that follows a capture are the first cell's. Any other charge takes the change of the nearest one that was repeated. Counting from the valence-band top, the first cell alone gave (+2/0) at 1.74 eV.", "The level (+2/0) takes more than one electron at once (negative U), and there the charge +1 lies 0.16 eV higher.", "At a charge of +2, it has 5 O at 1.82 to 1.95 Å, where Ba had 12 O at 2.78 to 2.93 Å (of which 7 O are now 3.29 to 4.08 Å away), and lies 1.1 Å off the site. At a charge of 0, it has 9 O at 2.01 to 3.03 Å, where Ba had 12 O at 2.78 to 2.93 Å (of which 3 O are now 3.65 Å away), and lies 0.8 Å off the site.", "At a charge of +2 the defect can capture an electron from the conduction-band bottom, which frees 2.08 eV. The atoms then move, by 10.0 amu^½ Å in mass-weighted distance. Any error in HSE06's gap passes into these energies. This capture is at the level (+2/+1), 1.88 eV above the valence-band top and 2.08 eV below the conduction-band bottom. That isn't among the levels above, since the state at a charge of +1 misses being stable by 0.16 eV where it comes nearest. In that state, with one unpaired electron and 48% of the atoms' spin on one Ge, it has 4 O at 1.93 to 1.97 Å, where Ba had 12 O at 2.78 to 2.93 Å (of which 8 O are now 3.11 to 3.77 Å away), and lies 1.1 Å off the site. With the atoms held, the captured electron's level lies near its band as the supercell's own run has that, which needn't be at the edge from which these energies count. So it may be mixed with that band's states, which would weaken the forces, and the relaxation energy, the phonons' energy, the Huang–Rhys factor, the barrier and any emission aren't settled. The electron is taken from its band's edge, though by this method it first traps itself in this crystal, by 0.26 eV, which would lower the zero-phonon line by as much. In our tests of an earlier version of this method in GaN, emission peaks were 0.15 to 0.9 eV too low, or 4 to 26% of its gap.", "O₂ is taken as no richer than at 1000 K and 1 bar, and all else is at 0 K. With the Fermi level less than 1.11 eV above the valence-band top its energy is below zero, so it would form until it had pushed the Fermi level back.", "In such a compound of Ti, HSE06's gap may be too wide as well as too narrow, and the levels' depths err with it. The edges' error also passes into the formation energies of charged states, and of those with a shallow or localised carrier.", "The chemical potentials rest on energies at 0 K in r²SCAN, by our DFT code, of the elements, the host and any competing phases, each relaxed within its symmetry and searched for lower magnetic states in small cells. Those phases were picked from lists of known and predicted crystals by earlier calculations and learned potentials' estimates, so one may have been missed. Unmeasured cells that seem to be only the host with a little of the guest weren't counted."], "on HSE06": ["Our DFT code then relaxed the perfect cell and three of the defect's structures in HSE06, on the same lattice. The perfect cell's atoms moved by up to 0.04 Å, which gained 0.23 eV, and the defect's structures were given the same moves beforehand. The valence-band top and the gap of 4.16 eV are HSE06's by our DFT code for the crystal's own cell, whose atoms were relaxed likewise, but on a k-mesh and with its symmetry kept. That widened the gap by 0.20 eV.", "At each structure's end our DFT code searched for a lower electronic state, with the net spin free. The atoms were held in that search, so it can miss a state that is lower only once they have moved. For the states that count it found none more than 0.03 eV lower.", "With r²SCAN, VASP also relaxed the states that are stable or nearly so in a larger supercell, of 130 atoms whose images lie 12.7 Å apart, and corrected them likewise. That changed their energies by +0.02 eV at +2, +0.13 eV at +1 and −0.02 eV at 0. HSE06 wasn't run in that cell, and its energies at those charges are given the same changes. Any other charge takes the change of the nearest one that was repeated.", "As the Fermi level rises through the gap, the defect's charge goes from +2 to 0. (+2/0) lies 1.88 eV above the valence-band top and 2.28 eV below the conduction-band bottom. It takes more than one electron at once (negative U), and there the charge +1 lies 0.24 eV higher. No negative state was found to be stable in the gap.", "Counting from the valence-band top, the study from r²SCAN's energies, in HSE06's gap of 3.96 eV on r²SCAN's structure, has (+2/0) at 1.72 eV.", "At a charge of +2, it has 5 O at 1.81 to 1.94 Å, where Ba had 12 O at 2.75 to 2.95 Å (of which 7 O are now 3.32 to 4.11 Å away), and lies 1.1 Å off the site. At a charge of 0, it has 8 O at 2.00 to 3.04 Å, where Ba had 12 O at 2.75 to 2.95 Å (of which 4 O are now 3.05 to 3.66 Å away), and lies 0.8 Å off the site.", "The defect's own relaxation in HSE06 gained 0.14 eV at +2, 0.08 eV at +1 and 0.04 eV at 0.", "The following capture's numbers are only for information, and aren't settled, since one of its two states isn't counted as stable. At a charge of +1 the defect can capture a hole from the valence-band top, which frees 2.12 eV. The atoms then move, by 10.6 amu^½ Å in mass-weighted distance, and give 1.23 eV to phonons, so the emission peaks at 0.89 eV. Of that relaxation, 0.36 eV is the correction for the cell's size, mostly for the ions' polarisation beyond it. The motion and its forces are only those within the cell. By the forces that set off that motion, the phonons' mean energy is 54 meV, and so the Huang–Rhys factor is 23. That makes the band 0.61 eV wide at half its height in the cold, and 0.69 eV at 300 K. The two states' parabolas cross 0.16 eV up, which is the classical barrier to capture without light. Any error in HSE06's gap passes into these energies. This capture is at the level (+2/+1), 2.12 eV above the valence-band top and 2.04 eV below the conduction-band bottom. That isn't among the levels above, since the state at a charge of +1 misses being stable by 0.24 eV where it comes nearest. In that state, with one unpaired electron and 51% of the atoms' spin on one Ge, it has 4 O at 1.93 Å, where Ba had 12 O at 2.75 to 2.95 Å (of which 8 O are now 3.14 to 3.81 Å away), and lies 1.1 Å off the site.", "In such a compound of Ti, HSE06's gap may be too wide as well as too narrow, and the levels' depths err with it."], "on DD-RSH-CAM": ["Our DFT code then relaxed the perfect cell and three of the defect's structures in DD-RSH-CAM, on the same lattice. The perfect cell's atoms moved by up to 0.04 Å, which gained 0.33 eV, and the defect's structures were given the same moves beforehand. The valence-band top and the gap of 5.19 eV are DD-RSH-CAM's by our DFT code for the crystal's own cell, whose atoms were relaxed likewise, but on a k-mesh and with its symmetry kept. That widened the gap by 0.26 eV. DD-RSH-CAM's share of exact exchange falls from 100% at short range to 19% at long range, which is the inverse of the crystal's electronic permittivity, and is half way between at 0.3 Å. Where a band edge is made of d levels whose shell isn't full, DD-RSH-CAM's gap can be far too wide: by 1 to 3 eV in the monoxides from MnO to NiO (Liu et al., 2020, J. Phys.: Condens. Matter 32, 015502). In our tests it is 0.7 eV too wide in TiO₂, whose shell is empty, and in LiCoO₂, whose cobalt has no moment, it is 6.5 eV where HSE06 gives 4.2.", "At each structure's end our DFT code searched for a lower electronic state, with the net spin free. The atoms were held in that search, so it can miss a state that is lower only once they have moved. For the states that count it found none more than 0.03 eV lower.", "With r²SCAN, VASP also relaxed the states that are stable or nearly so in a larger supercell, of 130 atoms whose images lie 12.7 Å apart, and corrected them likewise. That changed their energies by +0.02 eV at +2, +0.13 eV at +1 and −0.02 eV at 0. DD-RSH-CAM wasn't run in that cell, and its energies at those charges are given the same changes. Any other charge takes the change of the nearest one that was repeated.", "As the Fermi level rises through the gap, the defect's charge goes from +2 to 0. (+2/0) lies 2.50 eV above the valence-band top and 2.69 eV below the conduction-band bottom. It takes more than one electron at once (negative U), and there the charge +1 lies 0.19 eV higher. No negative state was found to be stable in the gap.", "Counting from the valence-band top, the study from r²SCAN's energies, in HSE06's gap of 4.0 eV, has (+2/0) at 1.72 eV. That puts (+2/0) 2.24 eV below HSE06's conduction-band bottom.", "At a charge of +2, it has 5 O at 1.80 to 1.92 Å, where Ba had 12 O at 2.75 to 2.96 Å (of which 7 O are now 3.33 to 4.10 Å away), and lies 1.1 Å off the site. At a charge of 0, it has 7 O at 1.98 to 3.04 Å, where Ba had 12 O at 2.75 to 2.96 Å (of which 5 O are now 3.05 to 3.68 Å away), and lies 0.8 Å off the site.", "The defect's own relaxation in DD-RSH-CAM gained 0.25 eV at +2, 0.14 eV at +1 and 0.06 eV at 0.", "The following capture's numbers are only for information, and aren't settled, since one of its two states isn't counted as stable. At a charge of +1 the defect can capture a hole from the valence-band top, which frees 2.70 eV. The atoms then move, by 11.0 amu^½ Å in mass-weighted distance, and give 1.27 eV to phonons, so the emission peaks at 1.43 eV. Of that relaxation, 0.34 eV is the correction for the cell's size, mostly for the ions' polarisation beyond it. The motion and its forces are only those within the cell. By the forces that set off that motion, the phonons' mean energy is 57 meV, and so the Huang–Rhys factor is 22. That makes the band 0.63 eV wide at half its height in the cold, and 0.71 eV at 300 K. The two states' parabolas cross 0.41 eV up, which is the classical barrier to capture without light. Any error in DD-RSH-CAM's gap passes into these energies. This capture is at the level (+2/+1), 2.70 eV above the valence-band top and 2.49 eV below the conduction-band bottom. That isn't among the levels above, since the state at a charge of +1 misses being stable by 0.19 eV where it comes nearest. In that state, with one unpaired electron and 52% of the atoms' spin on one Ge, it has 4 O at 1.92 Å, where Ba had 12 O at 2.75 to 2.96 Å (of which 8 O are now 3.15 to 3.83 Å away), and lies 1.1 Å off the site."]}, "run_times": ["HSE06 single point, with a search for lower states, in our DFT code, 2 runs (60 atoms): 97 to 247 s each on 8 vCPUs (AMD EPYC).", "HSE06 relaxation, with a search for lower states, in our DFT code, 4 runs (60 atoms): 240 to 913 s each on 8 vCPUs (AMD EPYC, Intel Xeon).", "HSE06 band edges of the host in our DFT code (5 atoms): 7 s on 16 vCPUs (AMD EPYC).", "HSE06 relaxation of the host's own cell in our DFT code (5 atoms): 13 s on 8 vCPUs (AMD EPYC).", "HSE06 band edges of the host in our DFT code (5 atoms): 16 s on 8 vCPUs (Intel Xeon).", "DD-RSH-CAM single point, with a search for lower states, in our DFT code, 2 runs (60 atoms): 139 to 341 s each on 8 vCPUs (AMD EPYC).", "DD-RSH-CAM relaxation, with a search for lower states, in our DFT code, 4 runs (60 atoms): 403 to 2,140 s each on 8 vCPUs (AMD EPYC, Intel Xeon).", "DD-RSH-CAM band edges of the host in our DFT code (5 atoms): 13 s on 16 vCPUs (AMD EPYC).", "DD-RSH-CAM relaxation of the host's own cell in our DFT code (5 atoms): 23 s on 8 vCPUs (AMD EPYC).", "DD-RSH-CAM band edges of the host in our DFT code (5 atoms): 83 s on 8 vCPUs (Intel Xeon).", "HSE06 single point of a reference in our DFT code, 2 runs (1 to 2 atoms): 19 to 20 s each on 8 vCPUs (AMD EPYC).", "r²SCAN single point, with a search for lower states, in our DFT code, 3 runs (60 atoms): 25 to 70 s each on 8 vCPUs (AMD EPYC, Intel Xeon).", "r²SCAN single point of a reference in our DFT code, 2 runs (1 to 2 atoms): 2 to 4 s each on 8 vCPUs (AMD EPYC).", "G₀W₀ of the host in our DFT code (5 atoms): 6 s on 16 vCPUs (AMD EPYC).", "G₀W₀ of a doped supercell in our DFT code, 2 runs (60 atoms): 119 to 121 s each on 16 vCPUs (AMD EPYC)."]}